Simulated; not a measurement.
{"formula": "CsSbO(OH)4", "space_group": "P-1", "property": "quasiparticle band gap", "method": {"name": "G₀W₀ from r²SCAN, without phonons or spin–orbit coupling, but for the values that name the coupling", "program": "dft", "known_error": "In our tests on 25 oxides such as SnO₂, CaO and LaAlO₃, G₀W₀ from r²SCAN missed 12 measured band gaps by 0.4 eV on average, either way, and lay 0.3 above 13 edges of absorption."}, "notes": ["For the gap with spin–orbit coupling, each band edge is moved as the coupling moves it in r²SCAN.", "Excitons absorb light below this gap: by some tens of meV in a covalent semiconductor, by up to several tenths of an eV in an oxide, and by 1 to 4 eV where molecular ions or separate groups, such as NO₂⁻ or VO₄³⁻, hold them.", "The DFT code gives the quasiparticle levels, and our own scripts extrapolate them in plane waves and k-points and interpolate them onto a denser mesh of k-points.", "Coordinates of k are in the reciprocal axes of the conventional cell."], "caution": "Some of these results are doubtful; see the notes after them.", "structure": {"cell": {"a": 6.514, "b": 6.559, "c": 7.506, "alpha": 90.54, "beta": 109.49, "gamma": 112.58}, "sites": [["Cs", "2i", 0.1684, 0.0159, 0.2868], ["Sb", "2i", 0.4603, 0.6332, 0.1423], ["O", "2i", 0.2212, 0.5579, 0.2667], ["O", "2i", 0.2477, 0.7308, 0.9358], ["O", "2i", 0.3158, 0.3251, 0.9959], ["O", "2i", 0.3321, 0.4541, 0.6331], ["O", "2i", 0.3679, 0.0573, 0.7222], ["H", "2i", 0.0833, 0.6171, 0.8752], ["H", "2i", 0.2792, 0.5216, 0.3956], ["H", "2i", 0.2733, 0.5435, 0.6886], ["H", "2i", 0.3399, 0.9484, 0.8103]], "relaxed_in": "r²SCAN", "starting_structure": "a calculated one from the Materials Project"}, "values": {"band_gap_eV": 6.74, "gap_type": "indirect, but nearly direct", "valence_top_at": "zone-boundary point k = (0.5, 0, −0.5)", "conduction_bottom_at": "Γ", "least_direct_gap_eV": 6.78, "least_direct_gap_at": "Γ", "numerical_error_eV": 0.07, "quasiparticle_weight_at_valence_top": 0.78, "quasiparticle_weight_at_conduction_bottom": 0.85, "gap_between_the_same_states_in_r²SCAN_eV": 4.26, "gap_between_the_same_states_with_bare_exchange_eV": 14.1, "band_gap_with_spin_orbit_eV": 6.74, "least_direct_gap_with_spin_orbit_eV": 6.79}, "ground_state": {"method": "r²SCAN", "program": "dft", "energy_above_hull_meV_per_atom": 0, "band_gap_eV": 4.26, "band_gap_with_spin_orbit_eV": 4.26, "magnetic_order": "none"}, "notes_on_the_results": {"notes": ["Other k-points, in another valley or along a flat band, lie so near an edge in energy that whether the gap is direct is too close to tell. Taken at face value, the valence band is 0.02 eV lower at the zone-boundary point k = (0, 0, 0.5) than at the zone-boundary point k = (0.5, 0, −0.5).", "On 27 k-points, with the screening and the empty bands cut off at 100 eV, G₀W₀'s gap is an unconverged 6.41 eV. Extrapolating the mesh, from 12 and 27 points, changes that by −0.01 eV. Extrapolating the basis, by runs with harder PAW files and cutoffs of up to 260 eV on a coarser mesh, and by a remainder that is fitted to higher cutoffs in small cells, changes it by +0.34 eV. An edge lies between the mesh's points, where the correction is interpolated. The numerical error is about ±0.07 eV, mostly from the basis.", "Spin–orbit coupling changes r²SCAN's gap by under 0.02 eV."]}, "run_times": {"this_property": ["G₀W₀@r²SCAN quasiparticle energies with their ground state, 3 runs (22 atoms): from 22 s (4 k-points, 684 bands, 100 eV screening cutoff) to 92 s (4 k-points, 737 bands, 105 eV screening cutoff) on 4 vCPUs (Intel Xeon), summing to 2.8 min.", "G₀W₀@r²SCAN quasiparticle energies with their ground state, 3 runs (22 atoms): from 39 s (4 k-points, 1,391 bands, 165 eV screening cutoff) to 2.6 min (4 k-points, 2,688 bands, 260 eV screening cutoff) on 16 vCPUs (Intel Xeon), summing to 4.1 min.", "r²SCAN single point with band energies (22 atoms, 48 k-points, bands at 17 k-points): 9 s on 16 vCPUs (Intel Xeon).", "r²SCAN+SOC single point with band energies (22 atoms, 48 k-points, with a search for the band edges over many further k-points): 26 s on 16 vCPUs (Intel Xeon).", "Together these used 86 vCPU-minutes."]}}